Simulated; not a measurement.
{"series": "dissociative adsorption, as the face changes (reaction: SiH₃CH₃(g) → SiH₂CH₃* + H*; crystal: Si; cover of the other sites: H)", "what_changes": "the face", "about": "These values are gathered from the members' own records, and the series may have further members that aren't given here. A pair of members is compared in the methods that have both. The methods disagree on it if two put it in opposite orders, each by more than any stated margin, and it's otherwise too close to tell if one is within that margin. Signs are counted likewise. A percentage is null where the mean size is within the margin. Agreement between methods doesn't show that they're right.", "quantities": [{"quantity": "the barrier from the lowest earlier minimum on the surface to the saddle, in eV", "methods_and_checks": [{"for": ["(001)-2×1 with rebonded SB steps, at two neighbouring rebonded atoms at a step's foot (bare Si and bare Si)", "(001)-2×1 with unrebonded SB steps, at two neighbouring atoms of a step's edge (bare Si and bare Si)", "(111), at two neighbouring top atoms (bare Si and bare Si)"], "about": "Plane-wave PAW DFT on slabs in the DFT code, with no zero-point terms. A learned potential proposed the structures, r²SCAN+rVV10 converged them, and any other method is a single point on those. This sort of step missed our check against measurements. Against 3 measured activation energies of hydrides' and HCl's sticking on Si(001) and Ge(001), with zero-point terms added and the lowest of our mechanisms for each, r²SCAN+rVV10 was off by 0.33 eV on average (98% of their mean size), and too low in each. On the same structures the error was 0.26 eV (77%) in HSE06-D3(BJ), 0.21 eV (62%) in rev-vdW-DF2, 0.19 eV (57%) in RPBE. An apparent activation energy of sticking is only a rough measure of the saddle's energy from the gas. RPBE has no dispersion term, so can put a state that dispersion binds, as it does a large adsorbed molecule, far too high. The methods' agreement is therefore also counted without it."}, {"for": ["(001)-2×1, at the two atoms of one dimer (bare Si and bare Si)", "(110), at two bonded surface atoms (bare Si and bare Si)"], "about": "Plane-wave PAW DFT on slabs in the DFT code, with no zero-point terms. A learned potential proposed the structures, r²SCAN+rVV10 converged them, and any other method is a single point on those. This sort of step missed our check against measurements. Against 3 measured activation energies of hydrides' and HCl's sticking on Si(001) and Ge(001), with zero-point terms added and the lowest of our mechanisms for each, r²SCAN+rVV10 was off by 0.33 eV on average (98% of their mean size), and too low in each. On the same structures the error was 0.26 eV (77%) in HSE06-D3(BJ), 0.21 eV (62%) in rev-vdW-DF2, 0.19 eV (57%) in RPBE. An apparent activation energy of sticking is only a rough measure of the saddle's energy from the gas. RPBE has no dispersion term, so can put a state that dispersion binds, as it does a large adsorbed molecule, far too high. The methods' agreement is therefore also counted without it. A value “on a cluster” is a hybrid's on the slab, corrected to the named method on a cluster that is cut from it, and so isn't independent of that hybrid's."}], "members": [{"member": "(001)-2×1 with rebonded SB steps, at two neighbouring rebonded atoms at a step's foot (bare Si and bare Si)", "note": "Its own record lists a doubt. Its saddle is very loose, or another motion's.", "r²SCAN+rVV10": 0.08, "HSE06-D3(BJ)": 0.12, "rev-vdW-DF2": 0.09, "RPBE": 0.01}, {"member": "(001)-2×1 with unrebonded SB steps, at two neighbouring atoms of a step's edge (bare Si and bare Si)", "note": "Its own record lists a doubt.", "r²SCAN+rVV10": 0.15, "HSE06-D3(BJ)": 0.18, "rev-vdW-DF2": 0.16, "RPBE": 0.13}, {"member": "(001)-2×1, at the two atoms of one dimer (bare Si and bare Si)", "r²SCAN+rVV10": 0.22, "CCSD(T) on a cluster": 0.32, "HSE06-D3(BJ)": 0.22, "rev-vdW-DF2": 0.29, "RPBE": 0.31, "ωB97M-V on a cluster": 0.33}, {"member": "(110), at two bonded surface atoms (bare Si and bare Si)", "r²SCAN+rVV10": 0.36, "CCSD(T) on a cluster": 0.47, "HSE06-D3(BJ)": 0.37, "rev-vdW-DF2": 0.42, "RPBE": 0.37, "ωB97M-V on a cluster": 0.48}, {"member": "(111), at two neighbouring top atoms (bare Si and bare Si)", "r²SCAN+rVV10": 0.14, "HSE06-D3(BJ)": 0.17, "rev-vdW-DF2": 0.15, "RPBE": 0.12}], "agreement": {"margin": 0.03, "all methods but RPBE and CCSD(T) on a cluster and ωB97M-V on a cluster": {"on_each_member's_sign": {"agree": 5, "disagree": 0}, "on_each_pair's_order": {"agree": 9, "disagree": 0, "too_close_to_tell": 1}}, "all methods": {"on_each_member's_sign": {"agree": 4, "disagree": 0, "too_close_to_tell": 1}, "on_each_pair's_order": {"agree": 9, "disagree": 0, "too_close_to_tell": 1}}, "HSE06-D3(BJ) against r²SCAN+rVV10": {"on_each_member's_sign": {"agree": 5, "disagree": 0}, "on_each_pair's_order": {"agree": 9, "disagree": 0, "too_close_to_tell": 1}, "mean_difference": 0.022, "mean_absolute_difference_as_percent_of_the_mean_size": 11.6, "mean_absolute_difference_in_changes_between_members_as_percent_of_their_mean_size": 15.6}, "rev-vdW-DF2 against r²SCAN+rVV10": {"on_each_member's_sign": {"agree": 5, "disagree": 0}, "on_each_pair's_order": {"agree": 9, "disagree": 0, "too_close_to_tell": 1}, "mean_difference": 0.032, "mean_absolute_difference_as_percent_of_the_mean_size": 16.8, "mean_absolute_difference_in_changes_between_members_as_percent_of_their_mean_size": 26.6}, "RPBE against r²SCAN+rVV10": {"on_each_member's_sign": {"agree": 4, "disagree": 0, "too_close_to_tell": 1}, "on_each_pair's_order": {"agree": 9, "disagree": 0, "too_close_to_tell": 1}, "mean_difference": -0.002, "mean_absolute_difference_as_percent_of_the_mean_size": 22.1, "mean_absolute_difference_in_changes_between_members_as_percent_of_their_mean_size": 54.7}, "CCSD(T) on a cluster against r²SCAN+rVV10": {"on_each_member's_sign": {"agree": 2, "disagree": 0}, "on_each_pair's_order": {"agree": 1, "disagree": 0}, "mean_difference": 0.105, "mean_absolute_difference_as_percent_of_the_mean_size": 36.2, "mean_absolute_difference_in_changes_between_members_as_percent_of_their_mean_size": 7.1}, "ωB97M-V on a cluster against r²SCAN+rVV10": {"on_each_member's_sign": {"agree": 2, "disagree": 0}, "on_each_pair's_order": {"agree": 1, "disagree": 0}, "mean_difference": 0.115, "mean_absolute_difference_as_percent_of_the_mean_size": 39.7, "mean_absolute_difference_in_changes_between_members_as_percent_of_their_mean_size": 7.1}}}, {"quantity": "the largest rise on the whole way from the reactants to the products, any desorption included, in eV", "methods_and_checks": [{"for": ["(001)-2×1 with rebonded SB steps, at two neighbouring rebonded atoms at a step's foot (bare Si and bare Si)", "(001)-2×1 with unrebonded SB steps, at two neighbouring atoms of a step's edge (bare Si and bare Si)", "(111), at two neighbouring top atoms (bare Si and bare Si)"], "about": "Plane-wave PAW DFT on slabs in the DFT code, with no zero-point terms. A learned potential proposed the structures, r²SCAN+rVV10 converged them, and any other method is a single point on those. This sort of step missed our check against measurements. Against 3 measured activation energies of hydrides' and HCl's sticking on Si(001) and Ge(001), with zero-point terms added and the lowest of our mechanisms for each, r²SCAN+rVV10 was off by 0.33 eV on average (98% of their mean size), and too low in each. On the same structures the error was 0.26 eV (77%) in HSE06-D3(BJ), 0.21 eV (62%) in rev-vdW-DF2, 0.19 eV (57%) in RPBE. An apparent activation energy of sticking is only a rough measure of the saddle's energy from the gas. RPBE has no dispersion term, so can put a state that dispersion binds, as it does a large adsorbed molecule, far too high. The methods' agreement is therefore also counted without it."}, {"for": ["(001)-2×1, at the two atoms of one dimer (bare Si and bare Si)", "(110), at two bonded surface atoms (bare Si and bare Si)"], "about": "Plane-wave PAW DFT on slabs in the DFT code, with no zero-point terms. A learned potential proposed the structures, r²SCAN+rVV10 converged them, and any other method is a single point on those. This sort of step missed our check against measurements. Against 3 measured activation energies of hydrides' and HCl's sticking on Si(001) and Ge(001), with zero-point terms added and the lowest of our mechanisms for each, r²SCAN+rVV10 was off by 0.33 eV on average (98% of their mean size), and too low in each. On the same structures the error was 0.26 eV (77%) in HSE06-D3(BJ), 0.21 eV (62%) in rev-vdW-DF2, 0.19 eV (57%) in RPBE. An apparent activation energy of sticking is only a rough measure of the saddle's energy from the gas. RPBE has no dispersion term, so can put a state that dispersion binds, as it does a large adsorbed molecule, far too high. The methods' agreement is therefore also counted without it. A value “on a cluster” is a hybrid's on the slab, corrected to the named method on a cluster that is cut from it, and so isn't independent of that hybrid's."}], "members": [{"member": "(001)-2×1 with rebonded SB steps, at two neighbouring rebonded atoms at a step's foot (bare Si and bare Si)", "note": "Its own record lists a doubt. Its saddle is very loose, or another motion's.", "r²SCAN+rVV10": 0.08, "HSE06-D3(BJ)": 0.12, "rev-vdW-DF2": 0.09, "RPBE": 0.12}, {"member": "(001)-2×1 with unrebonded SB steps, at two neighbouring atoms of a step's edge (bare Si and bare Si)", "note": "Its own record lists a doubt.", "r²SCAN+rVV10": 0.15, "HSE06-D3(BJ)": 0.18, "rev-vdW-DF2": 0.16, "RPBE": 0.42}, {"member": "(001)-2×1, at the two atoms of one dimer (bare Si and bare Si)", "r²SCAN+rVV10": 0.22, "CCSD(T) on a cluster": 0.32, "HSE06-D3(BJ)": 0.22, "rev-vdW-DF2": 0.29, "RPBE": 0.31, "ωB97M-V on a cluster": 0.33}, {"member": "(110), at two bonded surface atoms (bare Si and bare Si)", "r²SCAN+rVV10": 0.36, "CCSD(T) on a cluster": 0.47, "HSE06-D3(BJ)": 0.37, "rev-vdW-DF2": 0.42, "RPBE": 0.47, "ωB97M-V on a cluster": 0.48}, {"member": "(111), at two neighbouring top atoms (bare Si and bare Si)", "r²SCAN+rVV10": 0.14, "HSE06-D3(BJ)": 0.17, "rev-vdW-DF2": 0.15, "RPBE": 0.19}], "agreement": {"margin": 0.03, "all methods but RPBE and CCSD(T) on a cluster and ωB97M-V on a cluster": {"on_each_member's_sign": {"agree": 5, "disagree": 0}, "on_each_pair's_order": {"agree": 9, "disagree": 0, "too_close_to_tell": 1}}, "all methods": {"on_each_member's_sign": {"agree": 5, "disagree": 0}, "on_each_pair's_order": {"agree": 8, "disagree": 1, "too_close_to_tell": 1}}, "HSE06-D3(BJ) against r²SCAN+rVV10": {"on_each_member's_sign": {"agree": 5, "disagree": 0}, "on_each_pair's_order": {"agree": 9, "disagree": 0, "too_close_to_tell": 1}, "mean_difference": 0.022, "mean_absolute_difference_as_percent_of_the_mean_size": 11.6, "mean_absolute_difference_in_changes_between_members_as_percent_of_their_mean_size": 15.6}, "rev-vdW-DF2 against r²SCAN+rVV10": {"on_each_member's_sign": {"agree": 5, "disagree": 0}, "on_each_pair's_order": {"agree": 9, "disagree": 0, "too_close_to_tell": 1}, "mean_difference": 0.032, "mean_absolute_difference_as_percent_of_the_mean_size": 16.8, "mean_absolute_difference_in_changes_between_members_as_percent_of_their_mean_size": 26.6}, "RPBE against r²SCAN+rVV10": {"on_each_member's_sign": {"agree": 5, "disagree": 0}, "on_each_pair's_order": {"agree": 8, "disagree": 1, "too_close_to_tell": 1}, "mean_difference": 0.112, "mean_absolute_difference_as_percent_of_the_mean_size": 58.9, "mean_absolute_difference_in_changes_between_members_as_percent_of_their_mean_size": 81.3}, "CCSD(T) on a cluster against r²SCAN+rVV10": {"on_each_member's_sign": {"agree": 2, "disagree": 0}, "on_each_pair's_order": {"agree": 1, "disagree": 0}, "mean_difference": 0.105, "mean_absolute_difference_as_percent_of_the_mean_size": 36.2, "mean_absolute_difference_in_changes_between_members_as_percent_of_their_mean_size": 7.1}, "ωB97M-V on a cluster against r²SCAN+rVV10": {"on_each_member's_sign": {"agree": 2, "disagree": 0}, "on_each_pair's_order": {"agree": 1, "disagree": 0}, "mean_difference": 0.115, "mean_absolute_difference_as_percent_of_the_mean_size": 39.7, "mean_absolute_difference_in_changes_between_members_as_percent_of_their_mean_size": 7.1}}}, {"quantity": "the saddle's energy from the gas, in eV", "methods_and_checks": [{"for": ["(001)-2×1 with rebonded SB steps, at two neighbouring rebonded atoms at a step's foot (bare Si and bare Si)", "(001)-2×1 with unrebonded SB steps, at two neighbouring atoms of a step's edge (bare Si and bare Si)", "(111), at two neighbouring top atoms (bare Si and bare Si)"], "about": "Plane-wave PAW DFT on slabs in the DFT code, with no zero-point terms. A learned potential proposed the structures, r²SCAN+rVV10 converged them, and any other method is a single point on those. This sort of step missed our check against measurements. Against 3 measured activation energies of hydrides' and HCl's sticking on Si(001) and Ge(001), with zero-point terms added and the lowest of our mechanisms for each, r²SCAN+rVV10 was off by 0.33 eV on average (98% of their mean size), and too low in each. On the same structures the error was 0.26 eV (77%) in HSE06-D3(BJ), 0.21 eV (62%) in rev-vdW-DF2, 0.19 eV (57%) in RPBE. An apparent activation energy of sticking is only a rough measure of the saddle's energy from the gas. RPBE has no dispersion term, so can put a state that dispersion binds, as it does a large adsorbed molecule, far too high. The methods' agreement is therefore also counted without it."}, {"for": ["(001)-2×1, at the two atoms of one dimer (bare Si and bare Si)", "(110), at two bonded surface atoms (bare Si and bare Si)"], "about": "Plane-wave PAW DFT on slabs in the DFT code, with no zero-point terms. A learned potential proposed the structures, r²SCAN+rVV10 converged them, and any other method is a single point on those. This sort of step missed our check against measurements. Against 3 measured activation energies of hydrides' and HCl's sticking on Si(001) and Ge(001), with zero-point terms added and the lowest of our mechanisms for each, r²SCAN+rVV10 was off by 0.33 eV on average (98% of their mean size), and too low in each. On the same structures the error was 0.26 eV (77%) in HSE06-D3(BJ), 0.21 eV (62%) in rev-vdW-DF2, 0.19 eV (57%) in RPBE. An apparent activation energy of sticking is only a rough measure of the saddle's energy from the gas. RPBE has no dispersion term, so can put a state that dispersion binds, as it does a large adsorbed molecule, far too high. The methods' agreement is therefore also counted without it. A value “on a cluster” is a hybrid's on the slab, corrected to the named method on a cluster that is cut from it, and so isn't independent of that hybrid's."}], "members": [{"member": "(001)-2×1 with rebonded SB steps, at two neighbouring rebonded atoms at a step's foot (bare Si and bare Si)", "note": "Its own record lists a doubt. Its saddle is very loose, or another motion's.", "r²SCAN+rVV10": -0.23, "HSE06-D3(BJ)": -0.34, "rev-vdW-DF2": -0.44, "RPBE": 0.12}, {"member": "(001)-2×1 with unrebonded SB steps, at two neighbouring atoms of a step's edge (bare Si and bare Si)", "note": "Its own record lists a doubt.", "r²SCAN+rVV10": -0.12, "HSE06-D3(BJ)": -0.27, "rev-vdW-DF2": -0.31, "RPBE": 0.42}, {"member": "(001)-2×1, at the two atoms of one dimer (bare Si and bare Si)", "r²SCAN+rVV10": -0.25, "CCSD(T) on a cluster": -0.09, "HSE06-D3(BJ)": -0.37, "rev-vdW-DF2": -0.15, "RPBE": 0.32, "ωB97M-V on a cluster": -0.2}, {"member": "(110), at two bonded surface atoms (bare Si and bare Si)", "r²SCAN+rVV10": -0.15, "CCSD(T) on a cluster": 0.01, "HSE06-D3(BJ)": -0.24, "rev-vdW-DF2": -0.04, "RPBE": 0.47, "ωB97M-V on a cluster": -0.07}, {"member": "(111), at two neighbouring top atoms (bare Si and bare Si)", "r²SCAN+rVV10": -0.12, "HSE06-D3(BJ)": -0.23, "rev-vdW-DF2": -0.36, "RPBE": 0.19}], "agreement": {"margin": 0.03, "all methods but RPBE and CCSD(T) on a cluster and ωB97M-V on a cluster": {"on_each_member's_sign": {"agree": 5, "disagree": 0}, "on_each_pair's_order": {"agree": 4, "disagree": 3, "too_close_to_tell": 3}}, "all methods": {"on_each_member's_sign": {"agree": 0, "disagree": 5}, "on_each_pair's_order": {"agree": 4, "disagree": 3, "too_close_to_tell": 3}}, "HSE06-D3(BJ) against r²SCAN+rVV10": {"on_each_member's_sign": {"agree": 5, "disagree": 0}, "on_each_pair's_order": {"agree": 6, "disagree": 0, "too_close_to_tell": 4}, "mean_difference": -0.116, "mean_absolute_difference_as_percent_of_the_mean_size": 66.7, "mean_absolute_difference_in_changes_between_members_as_percent_of_their_mean_size": 35.1}, "rev-vdW-DF2 against r²SCAN+rVV10": {"on_each_member's_sign": {"agree": 5, "disagree": 0}, "on_each_pair's_order": {"agree": 4, "disagree": 2, "too_close_to_tell": 4}, "mean_difference": -0.086, "mean_absolute_difference_as_percent_of_the_mean_size": 97.7, "mean_absolute_difference_in_changes_between_members_as_percent_of_their_mean_size": 273.0}, "RPBE against r²SCAN+rVV10": {"on_each_member's_sign": {"agree": 0, "disagree": 5}, "on_each_pair's_order": {"agree": 5, "disagree": 1, "too_close_to_tell": 4}, "mean_difference": 0.478, "mean_absolute_difference_as_percent_of_the_mean_size": 274.7, "mean_absolute_difference_in_changes_between_members_as_percent_of_their_mean_size": 227.0}, "CCSD(T) on a cluster against r²SCAN+rVV10": {"on_each_member's_sign": {"agree": 1, "disagree": 0, "too_close_to_tell": 1}, "on_each_pair's_order": {"agree": 1, "disagree": 0}, "mean_difference": 0.16, "mean_absolute_difference_as_percent_of_the_mean_size": 80.0, "mean_absolute_difference_in_changes_between_members_as_percent_of_their_mean_size": 0.0}, "ωB97M-V on a cluster against r²SCAN+rVV10": {"on_each_member's_sign": {"agree": 2, "disagree": 0}, "on_each_pair's_order": {"agree": 1, "disagree": 0}, "mean_difference": 0.065, "mean_absolute_difference_as_percent_of_the_mean_size": 32.5, "mean_absolute_difference_in_changes_between_members_as_percent_of_their_mean_size": 30.0}}}, {"quantity": "the adsorption energy, in eV", "methods_and_checks": [{"for": ["(001)-2×1 with rebonded SB steps, at two neighbouring rebonded atoms at a step's foot (bare Si and bare Si)", "(001)-2×1 with unrebonded SB steps, at two neighbouring atoms of a step's edge (bare Si and bare Si)", "(111), at two neighbouring top atoms (bare Si and bare Si)"], "about": "Plane-wave PAW DFT on slabs in the DFT code, with no zero-point terms. A learned potential proposed the structures, r²SCAN+rVV10 converged them, and any other method is a single point on those. This sort of step missed our check against measurements. Against 3 measured activation energies of hydrides' and HCl's sticking on Si(001) and Ge(001), with zero-point terms added and the lowest of our mechanisms for each, r²SCAN+rVV10 was off by 0.33 eV on average (98% of their mean size), and too low in each. On the same structures the error was 0.26 eV (77%) in HSE06-D3(BJ), 0.21 eV (62%) in rev-vdW-DF2, 0.19 eV (57%) in RPBE. An apparent activation energy of sticking is only a rough measure of the saddle's energy from the gas. RPBE has no dispersion term, so can put a state that dispersion binds, as it does a large adsorbed molecule, far too high. The methods' agreement is therefore also counted without it."}, {"for": ["(001)-2×1, at the two atoms of one dimer (bare Si and bare Si)", "(110), at two bonded surface atoms (bare Si and bare Si)"], "about": "Plane-wave PAW DFT on slabs in the DFT code, with no zero-point terms. A learned potential proposed the structures, r²SCAN+rVV10 converged them, and any other method is a single point on those. This sort of step missed our check against measurements. Against 3 measured activation energies of hydrides' and HCl's sticking on Si(001) and Ge(001), with zero-point terms added and the lowest of our mechanisms for each, r²SCAN+rVV10 was off by 0.33 eV on average (98% of their mean size), and too low in each. On the same structures the error was 0.26 eV (77%) in HSE06-D3(BJ), 0.21 eV (62%) in rev-vdW-DF2, 0.19 eV (57%) in RPBE. An apparent activation energy of sticking is only a rough measure of the saddle's energy from the gas. RPBE has no dispersion term, so can put a state that dispersion binds, as it does a large adsorbed molecule, far too high. The methods' agreement is therefore also counted without it. A value “on a cluster” is a hybrid's on the slab, corrected to the named method on a cluster that is cut from it, and so isn't independent of that hybrid's."}], "members": [{"member": "(001)-2×1 with rebonded SB steps, at two neighbouring rebonded atoms at a step's foot (bare Si and bare Si)", "note": "Its own record lists a doubt.", "r²SCAN+rVV10": -0.31, "HSE06-D3(BJ)": -0.46, "rev-vdW-DF2": -0.53, "RPBE": 0.11}, {"member": "(001)-2×1 with unrebonded SB steps, at two neighbouring atoms of a step's edge (bare Si and bare Si)", "note": "Its own record lists a doubt.", "r²SCAN+rVV10": -0.27, "HSE06-D3(BJ)": -0.45, "rev-vdW-DF2": -0.47, "RPBE": 0.29}, {"member": "(001)-2×1, at the two atoms of one dimer (bare Si and bare Si)", "r²SCAN+rVV10": -0.47, "CCSD(T) on a cluster": -0.42, "HSE06-D3(BJ)": -0.59, "rev-vdW-DF2": -0.45, "RPBE": 0.01, "ωB97M-V on a cluster": -0.54}, {"member": "(110), at two bonded surface atoms (bare Si and bare Si)", "r²SCAN+rVV10": -0.51, "CCSD(T) on a cluster": -0.47, "HSE06-D3(BJ)": -0.61, "rev-vdW-DF2": -0.46, "RPBE": 0.1, "ωB97M-V on a cluster": -0.55}, {"member": "(111), at two neighbouring top atoms (bare Si and bare Si)", "r²SCAN+rVV10": -0.27, "HSE06-D3(BJ)": -0.4, "rev-vdW-DF2": -0.51, "RPBE": 0.06}], "agreement": {"margin": 0.03, "all methods but RPBE and CCSD(T) on a cluster and ωB97M-V on a cluster": {"on_each_member's_sign": {"agree": 5, "disagree": 0}, "on_each_pair's_order": {"agree": 0, "disagree": 5, "too_close_to_tell": 5}}, "all methods": {"on_each_member's_sign": {"agree": 0, "disagree": 4, "too_close_to_tell": 1}, "on_each_pair's_order": {"agree": 0, "disagree": 7, "too_close_to_tell": 3}}, "HSE06-D3(BJ) against r²SCAN+rVV10": {"on_each_member's_sign": {"agree": 5, "disagree": 0}, "on_each_pair's_order": {"agree": 7, "disagree": 0, "too_close_to_tell": 3}, "mean_difference": -0.136, "mean_absolute_difference_as_percent_of_the_mean_size": 37.2, "mean_absolute_difference_in_changes_between_members_as_percent_of_their_mean_size": 27.9}, "rev-vdW-DF2 against r²SCAN+rVV10": {"on_each_member's_sign": {"agree": 5, "disagree": 0}, "on_each_pair's_order": {"agree": 1, "disagree": 4, "too_close_to_tell": 5}, "mean_difference": -0.118, "mean_absolute_difference_as_percent_of_the_mean_size": 39.9, "mean_absolute_difference_in_changes_between_members_as_percent_of_their_mean_size": 120.6}, "RPBE against r²SCAN+rVV10": {"on_each_member's_sign": {"agree": 0, "disagree": 4, "too_close_to_tell": 1}, "on_each_pair's_order": {"agree": 5, "disagree": 3, "too_close_to_tell": 2}, "mean_difference": 0.48, "mean_absolute_difference_as_percent_of_the_mean_size": 131.1, "mean_absolute_difference_in_changes_between_members_as_percent_of_their_mean_size": 102.9}, "CCSD(T) on a cluster against r²SCAN+rVV10": {"on_each_member's_sign": {"agree": 2, "disagree": 0}, "on_each_pair's_order": {"agree": 1, "disagree": 0}, "mean_difference": 0.045, "mean_absolute_difference_as_percent_of_the_mean_size": 9.2, "mean_absolute_difference_in_changes_between_members_as_percent_of_their_mean_size": 25.0}, "ωB97M-V on a cluster against r²SCAN+rVV10": {"on_each_member's_sign": {"agree": 2, "disagree": 0}, "on_each_pair's_order": {"agree": 0, "disagree": 0, "too_close_to_tell": 1}, "mean_difference": -0.055, "mean_absolute_difference_as_percent_of_the_mean_size": 11.2, "mean_absolute_difference_in_changes_between_members_as_percent_of_their_mean_size": 75.0}}}, {"quantity": "the reaction energy, in eV", "methods_and_checks": [{"for": ["(001)-2×1 with rebonded SB steps, at two neighbouring rebonded atoms at a step's foot (bare Si and bare Si)", "(001)-2×1 with unrebonded SB steps, at two neighbouring atoms of a step's edge (bare Si and bare Si)", "(111), at two neighbouring top atoms (bare Si and bare Si)"], "about": "Plane-wave PAW DFT on slabs in the DFT code, with no zero-point terms. A learned potential proposed the structures, r²SCAN+rVV10 converged them, and any other method is a single point on those. This sort of step missed our check against measurements. Against 3 measured activation energies of hydrides' and HCl's sticking on Si(001) and Ge(001), with zero-point terms added and the lowest of our mechanisms for each, r²SCAN+rVV10 was off by 0.33 eV on average (98% of their mean size), and too low in each. On the same structures the error was 0.26 eV (77%) in HSE06-D3(BJ), 0.21 eV (62%) in rev-vdW-DF2, 0.19 eV (57%) in RPBE. An apparent activation energy of sticking is only a rough measure of the saddle's energy from the gas. RPBE has no dispersion term, so can put a state that dispersion binds, as it does a large adsorbed molecule, far too high. The methods' agreement is therefore also counted without it."}, {"for": ["(001)-2×1, at the two atoms of one dimer (bare Si and bare Si)", "(110), at two bonded surface atoms (bare Si and bare Si)"], "about": "Plane-wave PAW DFT on slabs in the DFT code, with no zero-point terms. A learned potential proposed the structures, r²SCAN+rVV10 converged them, and any other method is a single point on those. This sort of step missed our check against measurements. Against 3 measured activation energies of hydrides' and HCl's sticking on Si(001) and Ge(001), with zero-point terms added and the lowest of our mechanisms for each, r²SCAN+rVV10 was off by 0.33 eV on average (98% of their mean size), and too low in each. On the same structures the error was 0.26 eV (77%) in HSE06-D3(BJ), 0.21 eV (62%) in rev-vdW-DF2, 0.19 eV (57%) in RPBE. An apparent activation energy of sticking is only a rough measure of the saddle's energy from the gas. RPBE has no dispersion term, so can put a state that dispersion binds, as it does a large adsorbed molecule, far too high. The methods' agreement is therefore also counted without it. A value “on a cluster” is a hybrid's on the slab, corrected to the named method on a cluster that is cut from it, and so isn't independent of that hybrid's."}], "members": [{"member": "(001)-2×1 with rebonded SB steps, at two neighbouring rebonded atoms at a step's foot (bare Si and bare Si)", "note": "Its own record lists a doubt.", "r²SCAN+rVV10": -2.54, "HSE06-D3(BJ)": -2.69, "rev-vdW-DF2": -2.52, "RPBE": -2.02}, {"member": "(001)-2×1 with unrebonded SB steps, at two neighbouring atoms of a step's edge (bare Si and bare Si)", "note": "Its own record lists a doubt.", "r²SCAN+rVV10": -2.37, "HSE06-D3(BJ)": -2.56, "rev-vdW-DF2": -2.38, "RPBE": -1.64}, {"member": "(001)-2×1, at the two atoms of one dimer (bare Si and bare Si)", "r²SCAN+rVV10": -2.42, "CCSD(T) on a cluster": -2.41, "HSE06-D3(BJ)": -2.53, "rev-vdW-DF2": -2.22, "RPBE": -1.71, "ωB97M-V on a cluster": -2.46}, {"member": "(110), at two bonded surface atoms (bare Si and bare Si)", "r²SCAN+rVV10": -2.4, "CCSD(T) on a cluster": -2.41, "HSE06-D3(BJ)": -2.5, "rev-vdW-DF2": -2.18, "RPBE": -1.63, "ωB97M-V on a cluster": -2.41}, {"member": "(111), at two neighbouring top atoms (bare Si and bare Si)", "r²SCAN+rVV10": -2.51, "HSE06-D3(BJ)": -2.68, "rev-vdW-DF2": -2.54, "RPBE": -1.97}], "agreement": {"margin": 0.03, "all methods but RPBE and CCSD(T) on a cluster and ωB97M-V on a cluster": {"on_each_member's_sign": {"agree": 5, "disagree": 0}, "on_each_pair's_order": {"agree": 6, "disagree": 1, "too_close_to_tell": 3}}, "all methods": {"on_each_member's_sign": {"agree": 5, "disagree": 0}, "on_each_pair's_order": {"agree": 6, "disagree": 1, "too_close_to_tell": 3}}, "HSE06-D3(BJ) against r²SCAN+rVV10": {"on_each_member's_sign": {"agree": 5, "disagree": 0}, "on_each_pair's_order": {"agree": 6, "disagree": 0, "too_close_to_tell": 4}, "mean_difference": -0.144, "mean_absolute_difference_as_percent_of_the_mean_size": 5.9, "mean_absolute_difference_in_changes_between_members_as_percent_of_their_mean_size": 53.3}, "rev-vdW-DF2 against r²SCAN+rVV10": {"on_each_member's_sign": {"agree": 5, "disagree": 0}, "on_each_pair's_order": {"agree": 6, "disagree": 1, "too_close_to_tell": 3}, "mean_difference": 0.08, "mean_absolute_difference_as_percent_of_the_mean_size": 3.9, "mean_absolute_difference_in_changes_between_members_as_percent_of_their_mean_size": 157.8}, "RPBE against r²SCAN+rVV10": {"on_each_member's_sign": {"agree": 5, "disagree": 0}, "on_each_pair's_order": {"agree": 7, "disagree": 0, "too_close_to_tell": 3}, "mean_difference": 0.654, "mean_absolute_difference_as_percent_of_the_mean_size": 26.7, "mean_absolute_difference_in_changes_between_members_as_percent_of_their_mean_size": 153.3}, "CCSD(T) on a cluster against r²SCAN+rVV10": {"on_each_member's_sign": {"agree": 2, "disagree": 0}, "on_each_pair's_order": {"agree": 0, "disagree": 0, "too_close_to_tell": 1}, "mean_difference": 0.0, "mean_absolute_difference_as_percent_of_the_mean_size": 0.4, "mean_absolute_difference_in_changes_between_members_as_percent_of_their_mean_size": null}, "ωB97M-V on a cluster against r²SCAN+rVV10": {"on_each_member's_sign": {"agree": 2, "disagree": 0}, "on_each_pair's_order": {"agree": 0, "disagree": 0, "too_close_to_tell": 1}, "mean_difference": -0.025, "mean_absolute_difference_as_percent_of_the_mean_size": 1.0, "mean_absolute_difference_in_changes_between_members_as_percent_of_their_mean_size": null}}}]}